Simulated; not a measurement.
{"material": "amorphous SiO₂/largely crystalline HfO₂ with an oxide layer of 75% Ca and 25% Ti", "family": "dipole layers between amorphous silica and largely crystalline hafnia", "design": {"dopant": "Ti", "codopant": "Ca", "share": 75}, "added_cations_1e14_per_cm2": {"Ca": 5.44, "Ti": 1.81}, "method": "Learned potentials made this structure. NEP89 quenched the two films, and PET-MAD relaxed them, and then, with every mass set to 25 u, melted the middle of the stack at 5000 K, held it at 3200 K for 4.5 ps, cooled it to 1400 K in 9 ps and then to 100 K, and relaxed it. r²SCAN at 500 eV (PAW, Γ point, dipole correction) then relaxed it for up to 12 steps, towards 0.12 eV/Å. Atoms tagged 0 stayed where the potentials put them, and those tagged 2 moved as one body. The undoped stacks' and crystalline oxides' values were calculated beforehand in the DFT code, with the same PAW files. A threshold shift is the vacuum step of a blank, which is the same stack with a layer of HfO₂, less this stack's.", "check_against_measurements": "This method missed its check: for six elements, differences between mean shifts were 0.32 V off, where 0.25 was allowed and predicting no change gives 0.44. That supports a large change's direction, and not its size. The other quantities are unchecked. No measured shift was compared for Ca. Measured with Ti alone, in other stacks: about +0.25 V for 1 nm of its oxide (Maeng et al., Applied Physics Letters 96, 082905, 2010).", "limits": "There is no silicon channel, gate metal or fixed charge, and the layer was put at the interface by hand. The potentials have no explicit long-range electrostatics. PET-MAD's energies favour large dipoles more than r²SCAN's do, so it probably exaggerates differences between layers. The slab's free faces can set its gap. The melt's height is fixed by an assumed volume for each oxide, which the added thickness mostly repeats.", "note": "This is one small glass. Its step scatters from glass to glass by 0.6 to 1.2 V, depending on the layer, so only the mean of many is a prediction. A state's shares are as the DFT code divides it among the atoms, and another division would give other shares.", "zero_of_the_shifts": "The blank only adds HfO₂ to HfO₂, which should shift nothing, yet its vacuum step lies 0.26 ± 0.05 V from that of the stack with no layer, for an unknown cause. So the zero of these shifts is unsure by about that much, and those from the blank were mostly more negative than the measured ones.", "threshold_shift_of_all_cells_V": {"mean": -0.563, "standard_error": 0.072, "cells": 128, "mean_from_the_stack_with_no_layer": -0.298}, "r2SCAN": {"vacuum_step_hafnia_less_silica_eV": 0.386, "slab_gap_eV": 2.812, "highest_filled_state_shares": {"Si": 0.0, "O": 0.95, "Hf": 0.05, "Ca": 0.0, "Ti": 0.0}, "lowest_empty_state_shares": {"Si": 0.47, "O": 0.52, "Hf": 0.0, "Ca": 0.01, "Ti": 0.0}, "threshold_shift_V": -1.007, "largest_force_left_eV_per_angstrom": 0.402, "dopants": {"Ca": {"effective_coordination_number": 5.33, "oxygen_bond_angstrom": 2.33, "share_of_its_oxygens_on_Si": 0.44, "share_of_its_oxygens_on_Hf": 0.6}, "Ti": {"effective_coordination_number": 4.28, "oxygen_bond_angstrom": 1.858, "share_of_its_oxygens_on_Si": 0.6, "share_of_its_oxygens_on_Hf": 0.2}}, "Si_O_Si_bridges": 40, "oxygens_on_one_Si": 15, "O_O_bonds": 0}, "structure_from_the_learned_potentials": {"cell_angstrom": [10.5, 10.5, 29.0], "elements": "Si O O Si Si O O O O Si O O O Si O Si O Si O O O O Si O Si Si Si Si O O Si O O O Si Si Si Si O O O O Si O O O Si O O O O O O O O Si O O O O O O O O O Si O Si O Si O Si O O O Hf O O Hf O Hf Hf Hf O O Hf Hf O Hf O O O Hf O Hf O O O O O Hf Hf O O Hf O Hf O O O O O O Hf Hf O O Hf O O O O O Hf O Hf O O O Hf O Hf O O O Hf Hf O O Hf O O O O O Ca Ti O Ca Ca O O O O Ti Ca O O O O Ca Ca", "tags": "011110101110101011011100011100110011010010000101001111111101111000100001212211212121211222211211112122212211112111122122121122222212211212112121111111111111111111", "positions_angstrom": [[6.169, 8.598, 8.664], [1.236, 10.337, 11.486], [0.671, 2.414, 12.192], [0.28, 9.014, 11.612], [8.958, 4.17, 14.53], [3.147, 6.063, 6.905], [3.299, 6.069, 11.284], [7.966, 6.501, 6.161], [5.626, 8.204, 10.136], [9.013, 9.526, 14.4], [7.477, 4.489, 13.866], [3.481, 0.656, 8.324], [9.028, 2.568, 14.758], [1.668, 5.991, 7.595], [6.349, 8.101, 12.799], [1.436, 3.488, 6.296], [2.141, 9.573, 16.135], [1.636, 1.097, 12.43], [7.749, 8.847, 8.855], [3.733, 3.872, 15.355], [5.043, 1.304, 10.329], [1.173, 7.622, 11.555], [9.06, 3.06, 6.641], [9.16, 4.525, 7.286], [2.323, 1.757, 8.512], [0.759, 4.046, 12.453], [4.583, 5.257, 11.854], [1.809, 6.349, 10.73], [2.502, 4.258, 5.282], [5.231, 5.897, 5.505], [8.791, 7.882, 9.605], [9.935, 4.521, 13.231], [0.892, 1.212, 9.034], [1.892, 6.64, 9.075], [6.458, 7.446, 11.358], [3.887, 2.6, 16.433], [6.396, 6.218, 6.649], [2.812, 10.465, 14.98], [6.425, 4.864, 7.586], [9.197, 1.808, 7.675], [1.605, 0.601, 13.985], [5.918, 7.503, 7.504], [6.14, 3.351, 7.009], [2.119, 2.193, 6.96], [5.834, 2.175, 8.078], [2.894, 2.757, 9.656], [3.899, 4.96, 5.932], [5.752, 7.93, 15.341], [10.445, 3.09, 5.701], [4.702, 3.563, 6.26], [2.176, 6.178, 15.25], [3.976, 9.798, 14.101], [0.956, 4.975, 11.112], [2.031, 4.229, 13.428], [5.914, 5.916, 11.261], [3.917, 2.351, 10.889], [4.598, 3.701, 11.377], [9.013, 1.877, 10.424], [7.493, 2.953, 6.126], [3.126, 1.588, 12.057], [8.03, 7.243, 10.877], [9.946, 8.865, 10.205], [1.38, 3.84, 16.086], [9.209, 6.753, 8.492], [0.376, 6.528, 6.674], [5.028, 0.92, 8.743], [9.894, 9.369, 12.94], [9.854, 1.72, 9.157], [5.696, 10.062, 8.243], [9.309, 6.097, 7.044], [1.32, 4.409, 7.655], [2.258, 4.603, 14.997], [7.358, 10.012, 21.9], [3.881, 0.317, 18.157], [2.105, 2.276, 23.665], [5.609, 3.648, 22.19], [5.783, 10.282, 16.154], [8.979, 8.006, 14.908], [3.86, 6.231, 23.293], [2.092, 8.582, 19.987], [2.108, 3.646, 22.192], [5.709, 9.835, 18.227], [9.108, 8.898, 22.193], [5.687, 0.783, 19.76], [5.611, 5.086, 23.716], [7.393, 1.974, 19.569], [0.388, 7.191, 19.603], [7.357, 7.486, 21.708], [0.36, 6.233, 23.293], [0.356, 7.485, 21.708], [9.108, 7.527, 23.666], [5.618, 8.57, 20.002], [2.144, 9.758, 18.275], [5.61, 10.336, 23.715], [1.959, 4.493, 18.332], [6.023, 2.367, 14.115], [9.058, 3.392, 20.093], [2.12, 0.768, 19.848], [2.106, 7.526, 23.668], [0.424, 0.489, 18.017], [2.108, 8.897, 22.194], [7.36, 6.232, 23.292], [3.853, 7.485, 21.709], [5.923, 5.184, 16.042], [0.359, 0.983, 23.29], [0.358, 10.01, 21.902], [0.391, 1.867, 19.647], [5.655, 6.033, 19.643], [2.088, 3.362, 20.052], [0.289, 8.432, 17.985], [0.355, 2.234, 21.706], [7.606, 3.264, 17.984], [7.487, 0.559, 18.023], [9.149, 4.619, 18.397], [7.376, 7.213, 19.576], [9.108, 10.336, 23.716], [3.852, 2.234, 21.707], [5.881, 4.588, 18.053], [0.36, 4.762, 21.903], [2.109, 10.335, 23.717], [0.208, 3.184, 18.155], [5.606, 2.278, 23.661], [2.11, 6.037, 19.761], [3.908, 7.056, 19.587], [2.111, 5.084, 23.718], [3.859, 0.984, 23.291], [9.106, 2.278, 23.662], [3.859, 4.761, 21.903], [5.606, 7.527, 23.664], [9.109, 3.648, 22.19], [4.76, 5.255, 13.459], [7.359, 0.984, 23.289], [3.858, 10.01, 21.903], [9.144, 0.804, 19.832], [3.138, 2.798, 17.865], [5.608, 8.898, 22.192], [3.879, 1.814, 19.603], [7.354, 2.237, 21.706], [5.554, 3.316, 19.816], [9.159, 9.829, 18.356], [9.11, 5.086, 23.716], [9.162, 8.642, 20.04], [7.36, 4.763, 21.9], [3.896, 8.264, 17.992], [9.486, 10.429, 15.673], [0.161, 7.011, 16.022], [5.677, 4.06, 14.561], [5.428, 2.726, 16.827], [7.326, 6.633, 14.649], [0.375, 1.723, 16.006], [7.581, 10.288, 13.959], [9.192, 5.129, 15.794], [3.834, 5.401, 17.971], [7.511, 5.808, 18.047], [5.78, 9.43, 14.509], [4.072, 6.865, 16.152], [3.227, 1.376, 15.674], [9.163, 6.085, 19.871], [7.457, 8.559, 18.079], [0.358, 5.776, 17.987], [7.274, 1.474, 15.966], [7.796, 1.907, 12.767]]}, "structure_after_r2SCAN": {"cell_angstrom": [10.5, 10.5, 29.0], "elements": "Si O O Si Si O O O O Si O O O Si O Si O Si O O O O Si O Si Si Si Si O O Si O O O Si Si Si Si O O O O Si O O O Si O O O O O O O O Si O O O O O O O O O Si O Si O Si O Si O O O Hf O O Hf O Hf Hf Hf O O Hf Hf O Hf O O O Hf O Hf O O O O O Hf Hf O O Hf O Hf O O O O O O Hf Hf O O Hf O O O O O Hf O Hf O O O Hf O Hf O O O Hf Hf O O Hf O O O O O Ca Ti O Ca Ca O O O O Ti Ca O O O O Ca Ca", "tags": "011110101110101011011100011100110011010010000101001111111101111000100001212211212121211222211211112122212211112111122122121122222212211212112121111111111111111111", "positions_angstrom": [[6.169, 8.598, 8.664], [1.349, 10.158, 11.337], [0.73, 2.196, 12.032], [0.36, 8.876, 11.544], [9.16, 3.909, 14.365], [3.147, 6.063, 6.905], [3.33, 6.002, 11.208], [7.966, 6.501, 6.161], [5.585, 8.114, 10.06], [9.134, 9.188, 14.319], [7.738, 4.549, 13.833], [3.481, 0.656, 8.324], [9.139, 2.289, 14.439], [1.668, 5.991, 7.595], [6.256, 8.133, 12.575], [1.436, 3.488, 6.296], [2.25, 9.17, 15.835], [1.722, 0.901, 12.308], [7.749, 8.847, 8.855], [3.99, 3.458, 15.038], [5.1, 1.273, 10.316], [1.16, 7.448, 11.546], [9.06, 3.06, 6.641], [9.16, 4.525, 7.286], [2.323, 1.757, 8.512], [0.919, 3.831, 12.271], [4.612, 5.204, 11.78], [1.826, 6.227, 10.688], [2.502, 4.258, 5.282], [5.231, 5.897, 5.505], [8.794, 7.872, 9.59], [10.225, 4.371, 13.194], [0.892, 1.212, 9.034], [1.892, 6.64, 9.075], [6.447, 7.347, 11.241], [4.102, 2.194, 16.126], [6.396, 6.218, 6.649], [2.958, 10.078, 14.718], [6.425, 4.864, 7.586], [9.197, 1.808, 7.675], [1.707, 0.324, 13.827], [5.918, 7.503, 7.504], [6.14, 3.351, 7.009], [2.119, 2.193, 6.96], [5.834, 2.175, 8.078], [2.926, 2.735, 9.659], [3.899, 4.96, 5.932], [5.984, 7.537, 15.135], [10.445, 3.09, 5.701], [4.702, 3.563, 6.26], [2.408, 5.721, 14.975], [4.052, 9.329, 13.829], [1.012, 4.807, 10.946], [2.335, 3.942, 13.04], [5.936, 5.818, 11.124], [3.964, 2.299, 10.882], [4.653, 3.64, 11.349], [8.983, 1.788, 10.408], [7.493, 2.953, 6.126], [3.204, 1.44, 11.994], [8.028, 7.199, 10.825], [9.987, 8.801, 10.161], [1.556, 3.331, 15.582], [9.209, 6.753, 8.492], [0.376, 6.528, 6.674], [5.028, 0.92, 8.743], [10.021, 9.254, 12.88], [9.854, 1.72, 9.157], [5.696, 10.062, 8.243], [9.309, 6.097, 7.044], [1.32, 4.409, 7.655], [2.516, 4.161, 14.65], [7.595, 9.557, 21.548], [4.088, -0.113, 17.83], [2.341, 1.822, 23.314], [5.845, 3.193, 21.838], [5.919, 9.956, 15.874], [9.226, 7.654, 14.749], [4.097, 5.776, 22.941], [2.325, 8.136, 19.658], [2.345, 3.192, 21.841], [5.91, 9.434, 17.886], [9.344, 8.443, 21.841], [5.893, 0.366, 19.424], [5.848, 4.631, 23.365], [7.633, 1.525, 19.245], [0.608, 6.77, 19.267], [7.594, 7.031, 21.357], [0.597, 5.778, 22.941], [0.592, 7.03, 21.357], [9.345, 7.073, 23.314], [5.876, 8.142, 19.625], [2.361, 9.339, 17.982], [5.847, 9.881, 23.364], [2.19, 4.096, 18.047], [6.313, 2.269, 13.82], [9.318, 2.936, 19.74], [2.349, 0.336, 19.537], [2.342, 7.071, 23.316], [0.674, 0.096, 17.704], [2.344, 8.442, 21.842], [7.597, 5.778, 22.94], [4.09, 7.03, 21.358], [6.043, 4.77, 15.866], [0.595, 0.529, 22.939], [0.595, 9.556, 21.551], [0.614, 1.455, 19.303], [5.892, 5.612, 19.359], [2.322, 2.923, 19.715], [0.529, 8.032, 17.657], [0.591, 1.78, 21.355], [7.834, 2.842, 17.667], [7.67, 0.117, 17.713], [9.402, 4.198, 18.041], [7.619, 6.819, 19.237], [9.345, 9.881, 23.364], [4.088, 1.78, 21.355], [6.071, 4.139, 17.857], [0.597, 4.307, 21.551], [2.346, 9.88, 23.365], [0.449, 2.788, 17.795], [5.842, 1.823, 23.31], [2.33, 5.597, 19.482], [4.118, 6.62, 19.257], [2.348, 4.63, 23.366], [4.095, 0.529, 22.939], [9.342, 1.823, 23.31], [4.095, 4.306, 21.551], [5.843, 7.072, 23.312], [9.345, 3.194, 21.839], [4.841, 5.232, 13.368], [7.596, 0.529, 22.937], [4.094, 9.556, 21.551], [9.373, 0.369, 19.458], [3.241, 2.362, 17.5], [5.844, 8.444, 21.84], [4.086, 1.388, 19.246], [7.59, 1.782, 21.354], [5.779, 2.888, 19.538], [9.389, 9.44, 17.936], [9.346, 4.631, 23.364], [9.361, 8.208, 19.66], [7.596, 4.308, 21.549], [4.07, 7.819, 17.651], [9.55, 10.04, 15.66], [0.604, 6.782, 15.711], [5.968, 3.969, 14.219], [5.579, 2.28, 16.719], [7.749, 6.303, 15.592], [0.498, 1.377, 15.767], [7.734, 9.95, 13.846], [9.463, 4.662, 15.754], [4.058, 4.965, 17.703], [7.712, 5.392, 17.722], [5.891, 9.022, 14.267], [4.291, 6.425, 15.811], [3.56, 0.936, 15.34], [9.396, 5.651, 19.503], [7.705, 8.076, 17.628], [0.636, 5.392, 17.647], [7.378, 1.183, 15.728], [8.01, 1.404, 12.572]]}, "run_times": ["melt and quench of 2 cells with the learned potential PET-MAD, 64 runs (162 atoms): 3,599 to 6,695 s each on 4 vCPUs (AMD EPYC, Intel Xeon).", "r²SCAN relaxation, 128 runs (162 atoms): 122 to 796 s each on 16 vCPUs (AMD EPYC, Intel Xeon).", "HSE06 single point, 4 runs (162 atoms): 448 to 781 s each on 16 vCPUs (AMD EPYC, Intel Xeon)."]}